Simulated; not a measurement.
{"formula": "InP", "space_group": "F-43m", "property": "point defect", "of": {"defect": "N on P's site"}, "method": {"name": "HSE06 supercell at one k-point, with the atoms relaxed from where r²SCAN+rVV10 left them after a search in PBEsol, and corrected for its size, with r²SCAN+rVV10's changes of energy in a larger supercell of 128 atoms", "program": "VASP 6.6.1, with our DFT code for the band gap and the permittivities, and pydefect 0.10.1 for the correction", "known_error": "This sort of defect wasn't checked systematically, but donors' levels deeper than 0.1 eV were 0.3 eV from measured ones on average, and anion vacancies' 0.5 eV; those tests had no larger supercell and no relaxation in the hybrid."}, "notes": ["Charges from +2 to −2 were calculated, in a supercell of 54 atoms whose images lie 12.5 Å apart. There, at one mean-value k-point, away from Γ, VASP relaxed 15 defect structures with PBEsol, and then, with r²SCAN+rVV10, the best at each charge that the defect held. A relaxation stops, often at its first step in the second functional, once it is predicted to gain under 4 meV more in the first or 8 meV in the second, and that gain is counted. One that runs out of steps may have up to 50 meV left. The size correction (after Kumagai and Oba) uses a static permittivity of 12.5.", "An electron that might trap itself beside it wasn't sought. Only the nearest neighbours are listed, so longer bonds may be left out."], "caution": "The crystal's structure or ground state is in some doubt; see the notes after the results.", "structure": {"cell": {"a": 5.886}, "sites": [["In", "4a", 0, 0, 0], ["P", "4c", 0.25, 0.25, 0.25]], "relaxed_in": "r²SCAN+rVV10", "starting_structure": "a measured one from the Crystallography Open Database"}, "values": {"host_band_gap_eV": 1.42, "stable_charges": [0], "transition_levels": []}, "ground_state": {"method": "r²SCAN+rVV10", "program": "our DFT code", "energy_above_hull_meV_per_atom": 0, "magnetic_order": "none"}, "notes_on_the_results": {"notes": ["VASP then relaxed the perfect cell and five of the defect's structures in HSE06, on the same lattice but without dispersion forces. The perfect cell's atoms hardly moved. The valence-band top is the perfect cell's highest level, moved by r²SCAN's step from its k-point to the true top, and the gap of 1.4 eV is HSE06's by our DFT code.", "With r²SCAN+rVV10, VASP also relaxed the states that are stable or nearly so in a larger supercell, of 128 atoms whose images lie 16.6 Å apart, and corrected them likewise. That changed their energies by −0.11 eV at 0 and −0.06 eV at −1. HSE06 wasn't run in that cell, and its energies at those charges are given the same changes.", "The defect is neutral at every Fermi level, with no level found in the gap. No positive state was found to be stable in the gap. No negative state was found to be stable in the gap (though the crossing (0/−1) lies only 0.44 eV inside the conduction band).", "Counting from the valence-band top, the study from r²SCAN+rVV10's energies, in the same gap, has no level in the gap.", "At a charge of 0, it has 4 In at 2.27 Å, where P had 4 In at 2.55 Å.", "The defect's own relaxation in HSE06 gained 0.10 eV at +2, 0.02 eV at +1, 0.00 eV at 0, 0.00 eV at −1 and 0.01 eV at −2.", "The remaining notes are on the crystal's structure and ground state.", "At its size, the gap in r²SCAN+rVV10 is typically 20 to 40% too narrow, by our tests, and can be under half the real one."]}, "run_times": {"this_property": ["Our DFT code, r²SCAN single point, 2 runs (2 atoms): 2 s (6×6×6 k-mesh) and 3 s (9×9×9 k-mesh) on 4 vCPUs (Intel Xeon).", "Our DFT code, r²SCAN single point with band energies, 3 runs (2 atoms): from 4 s (7×7×7 k-mesh, bands at 4 k-points) to 7 s (6×6×6 k-mesh, bands at 45 k-points) on 4 vCPUs, summing to 17 s.", "Our DFT code, HSE06 single point with band energies (2 atoms, 7×7×7 k-mesh, bands at 2 k-points): 11 s on 16 vCPUs (AMD EPYC).", "Our DFT code, r²SCAN DFPT Γ-point phonons, permittivity and Born charges with their ground state (2 atoms, 432 k-points, 2,000-point k-mesh for the density and further k-points of its own for the field's response): 14 s on 4 vCPUs (AMD EPYC).", "pydefect, finite-size charge corrections, 22 runs: 2 to 4 s each on 4 vCPUs, summing to 55 s.", "Its runs, timed or not, include those on the perfect crystal, and the semilocal search for the defect's structures."]}}